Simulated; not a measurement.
{"formula": "SrCdMn2F8", "space_group": "Cmmm", "property": "electric field gradients and quadrupole couplings", "method": {"name": "r²SCAN+U (U = 1.7 eV on Mn)", "program": "dft", "known_error": "In our tests on 74 crystals, none a known magnet or with a U, 83 quadrupole couplings lay typically 10% from the measured ones, but small ones can be far off, and in four salts with nearly degenerate d orbitals Fe's Mössbauer splittings were mostly 1.6 to 3 times too large."}, "notes": ["The gradients are for atoms at rest. Vzz is the tensor's principal value of largest size. A coupling is the size of eQVzz/h, for the isotope's tabulated quadrupole moment Q (Stone, IAEA, INDC(NDS)-0833, 2021). A site's number counts its element's sites in the structure's order.", "The gradients are those of the magnetic state, whose order, uneven filling of the orbitals or slight distortion can give a site a gradient or an asymmetry that the structure's symmetry forbids. Where it makes a site's atoms differ, the largest is given. An NQR line leaves out the hyperfine field of that order, which would split it.", "The remaining notes are on the crystal's structure and ground state.", "In our tests on five chlorides and bromides, the gap in r²SCAN with a U was up to 1.5 eV too narrow. We have tested no fluoride, whose gap may be several eV too narrow.", "r²SCAN+U can choose the wrong magnetic order, or give one to a crystal that really has none."], "structure": {"cell": {"a": 7.18, "b": 7.278, "c": 6.954}, "sites": [["Sr", "2a", 0, 0, 0], ["Cd", "2d", 0, 0, 0.5], ["Mn", "4l", 0, 0.5, 0.257], ["F", "4i", 0, 0.3263, 0], ["F", "4j", 0, 0.3113, 0.5], ["F", "8o", 0.2107, 0, 0.2657]], "relaxed_in": "r²SCAN+U (U = 1.7 eV on Mn)", "starting_structure": "a calculated one from the Alexandria database"}, "values": {"sites": {"Sr": {"Vzz_1e21_V_per_m2": 4.39, "asymmetry": 0.17, "isotope": "87Sr", "quadrupole_coupling_size_MHz": 32.4, "highest_NQR_line_MHz": 5.39}, "Cd": {"Vzz_1e21_V_per_m2": 0.96, "asymmetry": 0.61}, "Mn": {"Vzz_1e21_V_per_m2": 4.36, "asymmetry": 0.37, "Vzz_axis": "along b", "isotope": "55Mn", "quadrupole_coupling_size_MHz": 34.8, "highest_NQR_line_MHz": 10.2}, "F1": {"Vzz_1e21_V_per_m2": 4.63, "asymmetry": 0.41}, "F2": {"Vzz_1e21_V_per_m2": -6.68, "asymmetry": 0.37}, "F3": {"Vzz_1e21_V_per_m2": 6.38, "asymmetry": 0.41}}}, "ground_state": {"method": "r²SCAN+U", "program": "dft", "energy_above_hull_meV_per_atom": 65, "magnetic_order": "antiferromagnetic"}, "notes_on_the_results": {"notes": ["By Löwdin's projections, Mn's d orbitals hold 5.17 electrons, and dxy + dx²−y² − (dxz + dyz)/2 − dz² is +0.02, with z along the axis of Vzz. These counts move charge from anions to cations, so they compare only between sites with like neighbours, and to about 0.03 electron. A positive imbalance makes Vzz more positive, but uneven p orbitals, which aren't counted, often outweigh it."]}, "run_times": {"this_property": ["r²SCAN+U single point with electric field gradients (24 atoms, 128 k-points, spin-polarised): 31 s on 16 vCPUs (Intel Xeon).", "r²SCAN+U single point (24 atoms, 128 k-points, spin-polarised): 35 s on 16 vCPUs (Intel Xeon).", "Together these used 18 vCPU-minutes."]}}